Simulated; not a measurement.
{"material": "amorphous SiO₂/largely crystalline HfO₂ with an oxide layer of 75% P and 25% Zr", "family": "dipole layers between amorphous silica and largely crystalline hafnia", "design": {"dopant": "Zr", "codopant": "P", "share": 75}, "added_cations_1e14_per_cm2": {"P": 5.44, "Zr": 1.81}, "method": "Learned potentials made this structure. NEP89 quenched the two films, and PET-MAD relaxed them, and then, with every mass set to 25 u, melted the middle of the stack at 5000 K, held it at 3200 K for 4.5 ps, cooled it to 1400 K in 9 ps and then to 100 K, and relaxed it. r²SCAN at 500 eV (PAW, Γ point, dipole correction) then relaxed it for up to 12 steps, towards 0.12 eV/Å. Atoms tagged 0 stayed where the potentials put them, and those tagged 2 moved as one body. The undoped stacks' and crystalline oxides' values were calculated beforehand in the DFT code, with the same PAW files. A threshold shift is the vacuum step of a blank, which is the same stack with a layer of HfO₂, less this stack's. In trials with P alone, no chain of bonds joined the silica to the hafnia in 3 of 16 cells. The shift of such a cell is that of two separate faces with the oxide between them, and not of a bonded gate stack.", "check_against_measurements": "This method missed its check: for six elements, differences between mean shifts were 0.32 V off, where 0.25 was allowed and predicting no change gives 0.44. That supports a large change's direction, and not its size. The other quantities are unchecked. No measured shift was compared for P. No measured shift was compared for Zr.", "limits": "There is no silicon channel, gate metal or fixed charge, and the layer was put at the interface by hand. The potentials have no explicit long-range electrostatics. PET-MAD's energies favour large dipoles more than r²SCAN's do, so it probably exaggerates differences between layers. The slab's free faces can set its gap. The melt's height is fixed by an assumed volume for each oxide, which the added thickness mostly repeats.", "note": "This is one small glass. Its step scatters from glass to glass by 0.6 to 1.2 V, depending on the layer, so only the mean of many is a prediction. A state's shares are as the DFT code divides it among the atoms, and another division would give other shares.", "zero_of_the_shifts": "The blank only adds HfO₂ to HfO₂, which should shift nothing, yet its vacuum step lies 0.26 ± 0.05 V from that of the stack with no layer, for an unknown cause. So the zero of these shifts is unsure by about that much, and those from the blank were mostly more negative than the measured ones.", "threshold_shift_of_all_cells_V": {"mean": -0.471, "standard_error": 0.108, "cells": 128, "mean_from_the_stack_with_no_layer": -0.206}, "r2SCAN": {"vacuum_step_hafnia_less_silica_eV": 0.747, "slab_gap_eV": 3.266, "highest_filled_state_shares": {"O": 0.95, "Si": 0.0, "Hf": 0.05, "Zr": 0.0, "P": 0.0}, "lowest_empty_state_shares": {"O": 0.69, "Si": 0.21, "Hf": 0.04, "Zr": 0.06, "P": 0.01}, "threshold_shift_V": -2.209, "largest_force_left_eV_per_angstrom": 0.103, "dopants": {"P": {"effective_coordination_number": 3.95, "oxygen_bond_angstrom": 1.535, "share_of_its_oxygens_on_Si": 0.21, "share_of_its_oxygens_on_Hf": 0.67}, "Zr": {"effective_coordination_number": 4.58, "oxygen_bond_angstrom": 2.031, "share_of_its_oxygens_on_Si": 0.2, "share_of_its_oxygens_on_Hf": 0.5}}, "Si_O_Si_bridges": 44, "oxygens_on_one_Si": 8, "O_O_bonds": 0}, "structure_from_the_learned_potentials": {"cell_angstrom": [10.5, 10.5, 30.0], "elements": "O Si O O O O O O O O O O O Si Si Si O O Si Si O O O O Si Si O Si Si O Si O Si O O O O Si O Si Si O O O Si O O O O O Si O O O O O O O Si O Si O Si O O Si Si Si Si O O O Hf O O Hf Hf O O O O O O O O O O O O Hf O O O Hf O Hf O O O O O O Hf O Hf O O Hf Hf Hf O O Hf O O O Hf Hf O O O O Hf O Hf Hf O Hf O Hf O Hf O O Hf Hf O O O Hf O O O Hf O Zr O O P P O P O O O P O O P O O P O O Zr O O O O O O", "tags": "011001110001000011001101111100011001001110000010100101100001111000110011111211222221112122211112112122211122112122221122112121221122211222111212111111111111111111111111111", "positions_angstrom": [[9.02, 7.674, 6.032], [6.79, 8.34, 13.116], [3.178, 6.989, 10.633], [6.569, 7.898, 8.642], [5.704, 0.952, 7.684], [3.401, 8.869, 12.32], [6.036, 9.224, 11.991], [2.566, 1.884, 9.449], [7.184, 9.766, 6.094], [5.627, 4.313, 5.466], [6.888, 3.154, 7.35], [1.341, 3.431, 11.257], [9.786, 10.264, 5.992], [10.114, 6.482, 6.37], [3.222, 9.884, 6.312], [6.782, 3.162, 5.722], [0.324, 7.309, 15.012], [7.147, 7.321, 18.483], [4.653, 4.762, 6.732], [9.652, 3.538, 6.006], [5.741, 6.134, 10.383], [0.867, 5.961, 10.501], [3.261, 10.345, 7.864], [5.887, 2.806, 9.71], [5.863, 5.808, 11.961], [2.252, 6.126, 9.659], [1.997, 9.877, 10.174], [0.815, 7.847, 13.548], [9.175, 4.836, 8.628], [6.327, 1.685, 5.232], [5.993, 0.391, 6.16], [6.952, 10.298, 9.863], [3.044, 10.151, 11.401], [0.166, 2.249, 5.865], [3.303, 5.57, 6.307], [2.016, 6.874, 13.112], [5.41, 5.811, 7.697], [2.508, 6.942, 6.724], [4.39, 0.102, 10.61], [5.544, 2.907, 11.292], [7.662, 8.964, 9.282], [2.224, 7.022, 8.317], [3.272, 8.268, 6.232], [9.987, 6.098, 7.962], [8.67, 9.215, 6.522], [1.891, 0.118, 5.691], [8.582, 8.424, 10.591], [4.352, 3.371, 7.568], [6.145, 1.485, 11.871], [10.084, 5.055, 5.56], [0.534, 0.724, 6.394], [9.598, 4.217, 10.06], [1.067, 7.062, 6.012], [8.305, 9.009, 13.048], [6.168, 4.205, 12.069], [8.748, 9.251, 8.144], [8.274, 3.358, 5.15], [9.363, 3.619, 7.59], [5.638, 2.512, 8.157], [3.938, 3.1, 11.364], [5.923, 0.055, 11.09], [4.508, 6.319, 12.709], [0.233, 4.607, 11.116], [4.597, 10.316, 5.592], [0.81, 0.624, 8.024], [6.348, 6.304, 8.897], [2.68, 3.212, 10.346], [3.298, 7.259, 12.203], [2.168, 0.381, 8.914], [7.698, 5.417, 8.892], [6.244, 8.787, 14.536], [2.791, 4.594, 9.456], [9.011, 0.644, 17.633], [1.93, 6.596, 16.788], [7.18, 0.414, 21.058], [1.959, 0.681, 24.417], [2.334, 0.441, 17.002], [0.477, 0.961, 20.931], [3.708, 7.08, 24.848], [3.708, 9.887, 24.789], [7.207, 9.889, 24.797], [7.21, 1.83, 24.847], [3.708, 4.638, 24.794], [4.027, 4.845, 18.699], [6.081, 5.141, 16.076], [0.435, 0.963, 17.485], [8.948, 4.684, 22.841], [4.473, 0.085, 16.742], [8.957, 7.405, 23.033], [8.957, 0.683, 24.419], [5.457, 9.932, 22.835], [6.826, 0.244, 17.41], [1.911, 8.342, 19.26], [5.248, 0.464, 21.084], [9.057, 2.512, 16.568], [1.958, 5.932, 24.421], [8.696, 1.763, 19.305], [10.093, 4.826, 12.605], [8.947, 9.933, 22.835], [6.488, 1.926, 15.117], [7.206, 4.64, 24.802], [5.457, 4.684, 22.84], [5.459, 0.682, 24.421], [2.658, 0.639, 18.962], [1.915, 10.07, 20.634], [7.231, 4.01, 18.009], [3.708, 1.828, 24.847], [0.209, 3.268, 23.321], [6.833, 0.022, 15.388], [8.084, 3.673, 19.825], [1.956, 4.68, 22.839], [8.688, 10.382, 15.728], [3.71, 8.518, 23.318], [1.959, 2.153, 23.029], [5.458, 7.405, 23.036], [1.956, 9.928, 22.834], [2.92, 6.679, 18.526], [9.142, 0.216, 20.838], [0.206, 9.887, 24.787], [0.209, 7.08, 24.847], [3.744, 9.487, 21.216], [0.17, 8.866, 21.144], [0.209, 8.517, 23.317], [9.323, 9.642, 19.066], [7.208, 3.273, 23.324], [10.372, 7.866, 19.423], [7.21, 7.081, 24.849], [3.709, 3.269, 23.321], [2.515, 2.54, 17.213], [5.878, 5.722, 17.958], [0.21, 1.828, 24.846], [8.957, 5.934, 24.424], [5.461, 2.155, 23.035], [0.283, 4.157, 18.055], [3.482, 2.817, 19.069], [5.459, 5.933, 24.425], [8.958, 2.157, 23.033], [0.207, 4.638, 24.792], [5.222, 10.188, 19.173], [0.578, 2.852, 16.516], [4.57, 7.268, 17.865], [1.958, 7.402, 23.031], [8.443, 4.216, 14.353], [7.208, 8.522, 23.321], [10.235, 7.76, 12.292], [0.787, 0.804, 13.371], [6.719, 5.582, 20.058], [5.218, 2.011, 18.179], [0.659, 4.435, 19.526], [9.314, 8.945, 11.867], [8.965, 6.591, 20.017], [0.933, 7.709, 16.401], [7.14, 8.017, 20.994], [1.054, 9.394, 13.76], [0.388, 4.067, 14.873], [9.808, 3.844, 13.805], [1.858, 3.613, 19.943], [10.005, 4.095, 20.445], [7.446, 6.965, 19.966], [9.979, 10.279, 11.764], [10.267, 7.712, 17.364], [5.371, 0.512, 17.936], [1.423, 1.349, 15.166], [9.904, 2.406, 13.281], [7.272, 3.556, 15.954], [1.056, 5.94, 19.582], [4.076, 2.105, 20.816], [6.962, 6.786, 12.675], [1.678, 9.045, 16.382], [2.432, 0.836, 12.305], [7.071, 3.115, 21.249]]}, "structure_after_r2SCAN": {"cell_angstrom": [10.5, 10.5, 30.0], "elements": "O Si O O O O O O O O O O O Si Si Si O O Si Si O O O O Si Si O Si Si O Si O Si O O O O Si O Si Si O O O Si O O O O O Si O O O O O O O Si O Si O Si O O Si Si Si Si O O O Hf O O Hf Hf O O O O O O O O O O O O Hf O O O Hf O Hf O O O O O O Hf O Hf O O Hf Hf Hf O O Hf O O O Hf Hf O O O O Hf O Hf Hf O Hf O Hf O Hf O O Hf Hf O O O Hf O O O Hf O Zr O O P P O P O O O P O O P O O P O O Zr O O O O O O", "tags": "011001110001000011001101111100011001001110000010100101100001111000110011111211222221112122211112112122211122112122221122112121221122211222111212111111111111111111111111111", "positions_angstrom": [[9.02, 7.674, 6.032], [6.742, 8.296, 13.106], [3.142, 6.963, 10.634], [6.569, 7.898, 8.642], [5.704, 0.952, 7.684], [3.391, 8.812, 12.319], [6.051, 9.176, 11.938], [2.58, 1.879, 9.43], [7.184, 9.766, 6.094], [5.627, 4.313, 5.466], [6.888, 3.154, 7.35], [1.322, 3.386, 11.241], [9.786, 10.264, 5.992], [10.114, 6.482, 6.37], [3.222, 9.884, 6.312], [6.782, 3.162, 5.722], [0.226, 7.071, 14.992], [6.788, 6.889, 18.623], [4.653, 4.762, 6.732], [9.652, 3.538, 6.006], [5.716, 6.109, 10.363], [0.841, 5.907, 10.531], [3.261, 10.345, 7.864], [5.884, 2.798, 9.702], [5.844, 5.774, 11.943], [2.213, 6.105, 9.665], [1.997, 9.872, 10.164], [0.748, 7.696, 13.582], [9.175, 4.836, 8.628], [6.327, 1.685, 5.232], [5.993, 0.391, 6.16], [6.963, 10.299, 9.852], [3.04, 10.104, 11.41], [0.166, 2.249, 5.865], [3.303, 5.57, 6.307], [1.988, 6.789, 13.104], [5.41, 5.811, 7.697], [2.508, 6.942, 6.724], [4.383, 0.063, 10.612], [5.531, 2.882, 11.285], [7.667, 8.953, 9.295], [2.224, 7.022, 8.317], [3.272, 8.268, 6.232], [9.987, 6.098, 7.962], [8.67, 9.215, 6.522], [1.891, 0.118, 5.691], [8.552, 8.353, 10.592], [4.352, 3.371, 7.568], [6.127, 1.463, 11.85], [10.084, 5.055, 5.56], [0.534, 0.724, 6.394], [9.578, 4.205, 10.058], [1.067, 7.062, 6.012], [8.266, 8.935, 13.073], [6.162, 4.178, 12.042], [8.748, 9.251, 8.144], [8.274, 3.358, 5.15], [9.363, 3.619, 7.59], [5.638, 2.512, 8.157], [3.927, 3.089, 11.345], [5.92, 0.028, 11.081], [4.478, 6.252, 12.685], [0.195, 4.547, 11.158], [4.597, 10.316, 5.592], [0.81, 0.624, 8.024], [6.348, 6.304, 8.897], [2.664, 3.202, 10.338], [3.268, 7.204, 12.212], [2.168, 0.381, 8.914], [7.698, 5.417, 8.892], [6.036, 8.657, 14.468], [2.761, 4.579, 9.436], [8.755, 0.276, 17.759], [1.685, 6.24, 16.854], [6.868, -0.146, 21.174], [1.632, -0.001, 24.524], [2.107, 0.108, 17.165], [0.144, 0.485, 21.113], [3.381, 6.398, 24.955], [3.381, 9.205, 24.896], [6.88, 9.207, 24.904], [6.883, 1.148, 24.954], [3.382, 3.955, 24.901], [3.727, 4.441, 18.859], [5.921, 4.833, 16.166], [0.178, 0.583, 17.461], [8.621, 4.002, 22.948], [4.323, -0.201, 16.881], [8.63, 6.723, 23.14], [8.63, 0.001, 24.526], [5.13, 9.25, 22.942], [6.577, 0.029, 17.697], [1.637, 7.948, 19.336], [4.945, 0.003, 21.309], [8.851, 2.181, 16.619], [1.632, 5.25, 24.528], [8.437, 1.326, 19.446], [10.038, 4.664, 12.655], [8.62, 9.25, 22.942], [6.228, 1.66, 15.241], [6.879, 3.958, 24.909], [5.13, 4.002, 22.947], [5.132, 0.0, 24.528], [2.326, 0.237, 19.102], [1.601, 9.605, 20.794], [6.908, 3.526, 18.078], [3.381, 1.146, 24.954], [-0.118, 2.586, 23.428], [6.366, -0.238, 15.65], [7.693, 3.172, 19.947], [1.629, 3.997, 22.946], [8.228, 10.049, 15.907], [3.383, 7.835, 23.425], [1.632, 1.471, 23.136], [5.132, 6.723, 23.142], [1.629, 9.246, 22.941], [2.644, 6.277, 18.631], [8.831, -0.308, 21.006], [-0.121, 9.205, 24.894], [-0.118, 6.398, 24.954], [3.43, 9.054, 21.305], [-0.148, 8.368, 21.213], [-0.118, 7.835, 23.424], [9.059, 9.245, 19.134], [6.881, 2.591, 23.431], [10.092, 7.48, 19.437], [6.883, 6.399, 24.956], [3.382, 2.586, 23.428], [2.25, 2.174, 17.394], [5.583, 5.276, 18.061], [-0.117, 1.146, 24.953], [8.63, 5.252, 24.531], [5.134, 1.473, 23.142], [0.024, 3.821, 18.082], [3.119, 2.43, 19.321], [5.132, 5.251, 24.532], [8.632, 1.474, 23.14], [-0.12, 3.956, 24.899], [4.887, 9.798, 19.337], [0.352, 2.51, 16.574], [4.274, 6.817, 17.904], [1.631, 6.72, 23.138], [8.304, 3.912, 14.334], [6.881, 7.84, 23.428], [10.157, 7.618, 12.322], [0.764, 0.66, 13.397], [6.491, 5.091, 20.157], [4.876, 1.674, 18.472], [0.296, 4.077, 19.575], [9.276, 8.831, 11.899], [8.685, 6.253, 20.074], [0.757, 7.396, 16.443], [6.8, 7.494, 21.149], [1.003, 9.238, 13.794], [0.227, 3.797, 14.943], [9.699, 3.623, 13.82], [1.444, 3.219, 20.063], [9.588, 3.781, 20.425], [7.156, 6.506, 20.08], [9.982, 10.137, 11.767], [10.039, 7.422, 17.34], [5.114, 0.204, 18.185], [1.288, 1.117, 15.214], [9.856, 2.22, 13.211], [7.116, 3.256, 16.015], [0.744, 5.566, 19.639], [3.656, 1.643, 21.054], [6.941, 6.746, 12.647], [1.537, 8.71, 16.451], [2.432, 0.758, 12.347], [6.692, 2.498, 21.333]]}, "run_times": ["melt and quench of 2 cells with the learned potential PET-MAD, 64 runs (171 atoms): 2,041 to 5,690 s each on 4 vCPUs (AMD EPYC, Intel Xeon).", "r²SCAN relaxation, 128 runs (171 atoms): 149 to 889 s each on 16 vCPUs (AMD EPYC, Intel Xeon).", "HSE06 single point, 4 runs (171 atoms): 454 to 640 s each on 16 vCPUs (AMD EPYC, Intel Xeon)."]}